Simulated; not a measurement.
{"formula": "HgP2", "space_group": "P4_32_12", "property": "point defect", "of": {"defect": "P vacancy", "site": ["P", "8b", 0.0181, 0.0192, 0.6257]}, "method": {"name": "HSE06 supercell at one k-point, with the atoms held where r²SCAN left them after a search in PBEsol, and corrected for its size", "program": "VASP 6.6.1, with our DFT code for the band gap and the permittivities, and pydefect 0.10.1 for the correction"}, "notes": ["VASP then ran HSE06 on four of the defect's structures and on the perfect cell, with the atoms held. Those are the states that were stable in r²SCAN or might become so, and the hybrid hasn't tested any other charge. The valence-band top is the perfect cell's highest level, moved by r²SCAN's step from its k-point to the true top, and the gap of 1.8 eV is HSE06's by our DFT code. These values leave out spin–orbit coupling, which hardly changes the ground state's gap.", "The remaining notes are on the crystal's structure and ground state.", "The gap in r²SCAN is typically 20 to 30% too narrow, by our tests."], "caution": "Some of these results are doubtful; see the notes after them.", "structure": {"cell": {"a": 5.291, "c": 19.747}, "sites": [["Hg", "8b", 0.1294, 0.3486, 0.2047], ["P", "8b", 0.0181, 0.0192, 0.6257], ["P", "8b", 0.1892, 0.708, 0.4343]], "relaxed_in": "r²SCAN", "starting_structure": "a guess, made by putting other elements into another crystal's structure, and relaxing or resizing it with learned potentials"}, "values": {"host_band_gap_eV": 1.82, "stable_charges": [1, 0, -1], "further_charges_may_be_stable": true, "transition_levels": [{"charges": "+1/0", "above_valence_band_eV": 0.46, "below_conduction_band_eV": 1.35}, {"charges": "0/-1", "above_valence_band_eV": 0.74, "below_conduction_band_eV": 1.07}]}, "ground_state": {"method": "r²SCAN", "program": "our DFT code", "energy_above_hull_meV_per_atom": 0, "magnetic_order": "none"}, "notes_on_the_results": {"notes": ["Charges from +3 to −1 were calculated, in a supercell of 96 atoms whose images lie 10.6 Å apart. There, at one mean-value k-point, away from Γ, VASP relaxed 15 defect structures with PBEsol, and then, with r²SCAN, the best at each charge that the defect held. A relaxation stops, often at its first step in the second functional, once it is predicted to gain under 4 meV more in the first or 8 meV in the second, and that gain is counted. One that runs out of steps may have up to 50 meV left. The size correction (after Kumagai and Oba) uses a static permittivity of 15.4 to 15.8 by axis. Of two sites it is on the one that is lowest at a charge of +1, by 0.22 eV in PBEsol. Its other charges were started only there, and on another site its levels may differ.", "As the Fermi level rises through the gap, the defect's charge seems to go from +1 to 0, then −1. (+1/0) lies 0.46 eV above the valence-band top and 1.35 eV below the conduction-band bottom. (0/−1) lies 0.74 eV above the valence-band top and 1.07 eV below the conduction-band bottom.", "Counting from the valence-band top, the study from r²SCAN's energies, in the same gap, has (+1/0) at 0.51 eV; (0/−1) at 0.75 eV. Not all of that study's levels are settled.", "At a charge of +1, its 2 nearest P (at first 2.17 to 2.21 Å away) move by up to 0.4 Å outwards and 0.4 Å inwards, and its 2 nearest Hg (at first 2.61 Å away) move about 0.35 Å outwards. At a charge of 0, with one unpaired electron and 38% of the atoms' spin on one P, its 2 nearest P (at first 2.17 to 2.21 Å away) move by 0.1 to 0.4 Å inwards, and its 2 nearest Hg (at first 2.61 Å away) move about 0.35 Å outwards. At a charge of −1, its 2 nearest P (at first 2.17 to 2.21 Å away) move about 0.3 Å inwards, and its 2 nearest Hg (at first 2.61 Å away) move about 0.3 Å outwards.", "The study in r²SCAN has these doubts, which the hybrid hasn't tested. A separate search, for the crystal's doping limits, found this defect lower, with a formation energy at the valence-band top of 5.46 eV at a charge of −3, though perhaps on another site. So a stable charge or a level may be missing or wrong here.", "Another form of this crystal is 3 meV per atom lower, so this one may be unstable to a distortion that this supercell can't hold."], "on_the_method": {"known_error": "This sort of defect wasn't checked systematically, but donors' levels deeper than 0.1 eV were 0.3 eV from measured ones on average, and anion vacancies' 0.5 eV."}}, "run_times": {"this_property": ["Our DFT code, r²SCAN single point (24 atoms, 18 k-points): 10 s on 4 vCPUs (AMD EPYC).", "Our DFT code, HSE06 single point with band energies (24 atoms, 36 k-points, bands at 2 k-points): 2.8 min on 32 vCPUs (Intel Xeon).", "Our DFT code, r²SCAN single point with band energies (24 atoms, 36 k-points, bands at 4 k-points): 19 s on 4 vCPUs (AMD EPYC).", "Our DFT code, r²SCAN DFPT Γ-point phonons, permittivity and Born charges with their ground state (24 atoms, 50 k-points, further k-points of its own for the field's response): 3.1 min on 16 vCPUs (AMD EPYC).", "pydefect, finite-size charge corrections, 18 runs: 2 to 4 s each on 4 vCPUs, summing to 51 s.", "Its runs, timed or not, include those on the perfect crystal, and the semilocal search for the defect's structures."]}}